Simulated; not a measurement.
{"formula": "CsSrPuCl6", "space_group": "P-31c", "property": "magnetic ordering temperature, exchange couplings and magnons", "method": {"name": "r²SCAN+U (U = 1 eV on Pu) fit to collinear orders' energies, with a classical Monte Carlo", "program": "The DFT code and UppASD 6.0.2", "known_error": "Our tests had too few crystals with such spins to give its error."}, "notes": ["These values belong to the calculated collinear order, which may well not be the real one, and another order would have others.", "The couplings are from the energies of collinear orders, with the relaxed crystal held. 9 runs were made, in cells of up to 36 atoms. The k-meshes have 9 to 18 points. The order's distortion, which is averaged out of the structure, is left out of these runs too. It lowers the calculated order, so the model can understate that order's stability and its ordering temperature.", "The remaining notes are on the crystal's structure and ground state.", "With spin–orbit coupling a gap in r²SCAN+U is usually too narrow, so it needn't be nearer the real one than the gap without.", "r²SCAN+U can choose the wrong magnetic order, or give one to a crystal that really has none."], "caution": "Some of these results are doubtful; see the notes after them.", "values": {"curie_temperature_K": null}, "structure": {"cell": {"a": 7.485, "c": 14.653}, "sites": [["Cs", "2b", 0, 0, 0], ["Sr", "2c", "1/3", "2/3", 0.25], ["Pu", "2d", "2/3", "1/3", 0.25], ["Cl", "12i", 0.0155, 0.3827, 0.6444]], "relaxed_in": "r²SCAN+U (U = 1 eV on Pu)", "starting_structure": "a calculated one from the Alexandria database"}, "ground_state": {"method": "r²SCAN+U", "program": "dft", "energy_above_hull_meV_per_atom": 27, "magnetic_order": "ferromagnetic", "kind_of_order_is_decided_in_this_method": false}, "notes_on_the_results": {"notes": ["The fit is too poor for any of the figures below to be given as a value. Such a misfit comes from couplings of more than two spins, from orbitals that are filled differently in different orders, or from longer couplings than could be fitted.", "They are fitted to E = −Σ J e·e over pairs of unit vectors, so a positive J favours parallel spins. There are 2 couplings, out to 8.5 Å, which take in those of longer bonds. The fit misses the energies by 0.00 meV per spin, where those energies span 0.01 meV per spin. The spins are Pu 5.0 μB, by the orders' net moments. Spin–orbit coupling is left out, and the functional describes the f moments of Pu badly, so what follows may be far from the truth.", "No coupling reaches 0.01 meV, so its spins are as good as free, and there are no values.", "The remaining notes are on the crystal's structure and ground state.", "The ground state's moments on plutonium are the spins alone, without the orbital moments that spin–orbit coupling brings. The real moments on plutonium, and their order, may be quite different, or they may vanish.", "The magnetic order is undecided, since the lowest states are too close to rank with confidence. The spins lie 7.5 Å or more apart and hardly couple, so they would be paramagnetic at all but the lowest temperatures.", "An order of the f orbitals strains the crystal by up to 0.3% and shifts atoms by up to 0.04 Å, which is averaged out in the structure that is given."]}, "run_times": {"this_property": ["r²SCAN+U single point, 2 runs (18 atoms, 18 k-points, spin-polarised): 81 s to 2.1 min each on 4 vCPUs (AMD EPYC).", "r²SCAN+U single point, 7 runs (36 atoms, spin-polarised): from 90 s (9 k-points) to 4.4 min (12 k-points) on 16 vCPUs (Intel Xeon), summing to 16 min.", "Together these used 4.6 vCPU-hours."]}}